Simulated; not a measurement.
{"formula": "LaYNi2Al4", "space_group": "Amm2", "property": "Bader charges", "method": {"name": "r²SCAN, with Bader's analysis of the density", "program": "our DFT code", "known_error": "In our tests on over 100 crystals, our DFT code's and VASP's mean charges of an element differed by 0.01 e in the median, and by about 0.3 e at most, in perchlorates, where our DFT code's match a calculation with all the electrons."}, "notes": ["Sites are numbered by element in the order of the structure's list, and are given only where an element's atoms differ by 0.05 e or more.", "A Bader charge is not an oxidation state: in a salt it's usually smaller, and in an alloy it also counts how the atoms share the space.", "Our own script averages the atoms' charges, and gives any maximum of the density on a bond between two like atoms of a non-metal or metalloid to those atoms.", "Electrons between the atoms, as in an electride, count as an atom's unless the density has a maximum there."], "values": {"mean_charges_e": {"La": 1.29, "Y": 1.6, "Ni": -3.04, "Al": 0.8}, "charges_of_unlike_sites_e": {"Ni1": -2.78, "Ni2": -3.3, "Al1": 0.69, "Al2": 0.9}, "mean_basin_volumes_Å3": {"La": 22.8, "Y": 17.1, "Ni": 26.8, "Al": 14.3}}, "structure": {"cell": {"a": 6.936, "b": 4.044, "c": 10.761}, "sites": [["La", "2a", 0, 0, 0], ["Y", "2b", 0.5, 0, 0.1088], ["Ni", "2a", 0, 0, 0.2745], ["Ni", "2b", 0.5, 0, 0.8372], ["Al", "4c", 0.197, 0, 0.7233], ["Al", "4c", 0.3115, 0, 0.3824]], "relaxed_in": "r²SCAN", "starting_structure": "a calculated one from the Open Quantum Materials Database"}, "ground_state": {"method": "r²SCAN", "program": "our DFT code", "energy_above_hull_meV_per_atom": 24, "magnetic_order": "none"}, "run_times": {"this_property": ["Our DFT code, r²SCAN single point with Bader charges (8 atoms, 576 k-points): 46 s on 4 vCPUs (AMD EPYC)."]}}